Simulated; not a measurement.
{"formula": "Y6AuBi2", "space_group": "P-62m", "property": "magnetic moments under pressure", "method": {"name": "r²SCAN+rVV10, from cells of slightly less and more volume with the shape and atoms relaxed, at 0 K", "program": "dft", "known_error": "In our tests of r²SCAN on three strongly magnetic metals, the net moment's fall with pressure was within 12% of the measured one in two of them, but three times too small in YFe₂, and in 29 crystals whose d ln m/d ln V was 1 or more, another meta-GGA found no magnetic order in half, and typically differed by a factor of two in the rest."}, "notes": ["The values leave out spin–orbit coupling.", "The remaining notes are on the crystal's structure and ground state.", "r²SCAN+rVV10 can give a metal moments that are too large, or that the real one lacks, and can choose the wrong order."], "structure": {"cell": {"a": 8.393, "c": 4.219}, "sites": [["Y", "3f", 0.4035, 0, 0], ["Y", "3g", 0.7564, 0, 0.5], ["Au", "1a", 0, 0, 0], ["Bi", "2d", "1/3", "2/3", 0.5]], "relaxed_in": "r²SCAN+rVV10", "starting_structure": "a calculated one from the Alexandria database"}, "values": {"log_moment_slope_with_log_volume": 0.52, "hydrostatic_bulk_modulus_GPa": 63.3}, "ground_state": {"method": "r²SCAN+rVV10", "program": "dft", "energy_above_hull_meV_per_atom": 0, "magnetic_order": "ferromagnetic"}, "notes_on_the_results": {"notes": ["With 2% less and more volume (steps of 0.02 in ln V), and the shape and atoms relaxed, in the same magnetic order, the pressure changes by +1.32 and −1.21 GPa, which is a bulk modulus of 63.3 GPa. Each 1% of volume changes a by 0.29% and c by 0.42%.", "The integral of the spin density's size, which is 0.62 μB per atom, changes by −1.08% when squeezed and by +0.98% when stretched, so d ln m/d ln V is 0.52. The net moment changes by −0.049 and +0.043 μB per formula unit."]}, "run_times": {"this_property": ["r²SCAN+rVV10 relaxation in a fixed cell, 5 runs (9 atoms, 432 k-points, spin-polarised): from 27 s (2 steps) to 38 s (3 steps) on 16 vCPUs, summing to 2.7 min."]}}